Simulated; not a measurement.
{"formula": "TiFe2Pt3", "space_group": "Pmmm", "property": "plasma frequency and Fermi velocity", "method": {"name": "r²SCAN", "program": "The DFT code and BoltzTraP2 26.3.1", "known_error": "In our tests on 28 metals, its plasma frequencies missed the measured ones by 13% in the median and were mostly too high, most of all in the magnets Fe and FeSn, at 1.7 and 2.6 times the measured."}, "notes": ["BoltzTraP2 interpolated the bands from 392 irreducible k-points. The sums over the Fermi surface are at 300 K, without spin–orbit coupling. The plasma frequency is Drude's, unscreened. All electrons are taken to have one mean free path λ, which isn't calculated. Correlations that make electrons heavier are left out.", "These are the figures of the magnetic order that is given, and can change much with that order.", "The remaining notes are on the crystal's structure and ground state.", "r²SCAN puts the magnetic metals Cr, Fe and Co too low in energy beside many of their compounds, so one that has been made can seem unstable, most of all where that element is among its competing phases.", "r²SCAN can give a metal moments that are too large, or that the real one lacks, and can choose the wrong order."], "values": {"plasma_frequency_eV": 5.09, "rms_fermi_velocity_1e5_m_per_s": 5.55, "resistivity_times_mean_free_path_1e-16_ohm_m2": 11.5, "lowest_plasma_frequency_eV": 3.65, "highest_plasma_frequency_eV": 5.78, "resistivity_times_mean_free_path_along_best_axis_1e-16_ohm_m2": 8.35, "resistivity_times_mean_free_path_along_worst_axis_1e-16_ohm_m2": 23.3, "spin_polarisation_of_current_percent": 16}, "structure": {"cell": {"a": 2.772, "b": 3.773, "c": 8.224}, "sites": [["Ti", "1a", 0, 0, 0], ["Fe", "2q", 0, 0, 0.3442], ["Pt", "1h", 0.5, 0.5, 0.5], ["Pt", "2t", 0.5, 0.5, 0.1704]], "relaxed_in": "r²SCAN", "starting_structure": "a calculated one from the Alexandria database"}, "ground_state": {"method": "r²SCAN", "program": "dft", "energy_above_hull_meV_per_atom": 30, "magnetic_order": "ferrimagnetic"}, "notes_on_the_results": {"notes": ["The plasma frequency is 5.78 eV along a, 5.56 along b and 3.65 along c, with a root mean square of 5.09.", "The resistivity times λ is 8.35 × 10⁻¹⁶ Ω m² along a, 10.3 along b and 23.3 along c, with a harmonic mean of 11.5.", "The mean plasma frequency is 3.87 eV for the majority spin and 3.30 eV for the minority spin, which add in squares. In these sums the two spins have 0.17 and 0.29 states per eV and atom, with root-mean-square velocities of 7.00 and 4.51 × 10⁵ m/s. With one relaxation time, the current's spin polarisation is 16%, in favour of the majority spin."]}, "run_times": {"this_property": ["r²SCAN single point with band energies, 3 runs (6 atoms, 990 k-points, spin-polarised): from 12 s (bands at 165 k-points) to 20 s (bands at 392 k-points) on 16 vCPUs, summing to 44 s.", "BoltzTraP2, band interpolation and Boltzmann transport, 2 runs (6 atoms, 16 bands): 29 s (392 irreducible k-points) and 36 s (165 irreducible k-points) on 4 vCPUs (AMD EPYC).", "Together these used 16 vCPU-minutes."]}}